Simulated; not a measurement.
{"formula": "BaCaFe4O7", "space_group": "Cc", "property": "barrier to an ion's migration", "of": {"ion": "Ca", "charge": 2, "mechanism": "interstitial", "path": "the easiest"}, "method": {"name": "a search for hops in the learned potential PET-OMat, which gave no path to be calculated in r²SCAN+U (U = 2.5 eV on Fe)", "program": "UPET 0.3.1 and ASE 3.30", "known_error": "For insulators' own interstitials we have compared only four barriers with measurements, and plain r²SCAN was 0.2 to 0.4 eV too low for F in three fluorites, and 0.06 for Ag in AgBr; none of those tests was on a magnet."}, "notes": ["Within one search, any second potential only recalculates the energies, with no atom moved, and its figures aren't given here.", "The remaining notes are on the crystal's structure and ground state.", "In our tests on oxides, the gap in r²SCAN with a U missed measured ones by 0.5 eV on average, and was about as often too wide as too narrow.", "r²SCAN+U can choose the wrong magnetic order, or give one to a crystal that really has none.", "With a U, an order of the d orbitals can distort a crystal far more than it really does."], "caution": "The crystal's structure or ground state is in some doubt; see the notes after the results.", "values": {"barrier_eV": null}, "structure": {"cell": {"a": 6.433, "b": 10.957, "c": 10.348, "beta": 91.28}, "sites": [["Ba", "4a", 0, 0.1693, 0], ["Ca", "4a", 0.0056, 0.1697, 0.624], ["Fe", "4a", 0.0089, 0.4933, 0.5615], ["Fe", "4a", 0.2656, 0.0868, 0.3144], ["Fe", "4a", 0.2804, 0.4255, 0.8165], ["Fe", "4a", 0.4738, 0.1828, 0.809], ["O", "4a", 0.002, 0.5, 0.2454], ["O", "4a", 0.0421, 0.0166, 0.7771], ["O", "4a", 0.2453, 0.2444, 0.2493], ["O", "4a", 0.269, 0.4592, 0.0025], ["O", "4a", 0.277, 0.2822, 0.7117], ["O", "4a", 0.3046, 0.1023, 0.495], ["O", "4a", 0.4302, 0.1578, 0.9912]], "relaxed_in": "r²SCAN+U (U = 2.5 eV on Fe)", "starting_structure": "a calculated one from the Open Quantum Materials Database"}, "ground_state": {"method": "r²SCAN+U", "program": "dft", "energy_above_hull_meV_per_atom": 23, "magnetic_order": "antiferromagnetic"}, "notes_on_the_results": {"notes": ["No barrier is given, since in the learned potential PET-OMat the atoms round the interstitial rearrange too far for it to be followed from site to site, which can be a sign that the crystal itself is unstable. That rests on structures that the potential relaxed and DFT didn't.", "The remaining notes are on the crystal's structure and ground state.", "The crystal's relaxation began in space group P31c with 26 atoms in the primitive cell, and didn't keep that symmetry.", "Started from a learned potential's guess instead, DFT relaxes the crystal into another form, with space group Cc and 13.99 Å³ per atom, which is 3 meV per atom lower.", "The lowest calculated mixture of competing phases rests on the fitted energy of Fe, with which that metal's compounds are usually off by 0.1 eV for each of its atoms, and seldom by over 0.3. Alloys and other metal-rich compounds of Fe are left out in r²SCAN+U, and one of them might lower the mixture."]}, "run_times": {"this_property": ["The learned potential PET-OMat, relaxations and nudged elastic bands for an interstitial's hops, unfinished (105 atoms): 6.6 min on 16 vCPUs (Intel Xeon)."]}}